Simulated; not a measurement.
{"formula": "Sr5Tl3", "space_group": "I4/mcm", "property": "magnetic moments under pressure", "method": {"name": "r²SCAN, from cells of slightly less and more volume with the shape and atoms relaxed, at 0 K", "program": "dft", "known_error": "In our tests of r²SCAN on three strongly magnetic metals, the net moment's fall with pressure was within 12% of the measured one in two of them, but three times too small in YFe₂, and in 29 crystals whose d ln m/d ln V was 1 or more, another meta-GGA found no magnetic order in half, and typically differed by a factor of two in the rest."}, "notes": ["The values leave out spin–orbit coupling."], "caution": "The crystal's structure or ground state is in some doubt; see the notes after the results.", "structure": {"cell": {"a": 8.864, "c": 16.023}, "sites": [["Sr", "4c", 0, 0, 0], ["Sr", "16l", 0.1726, 0.6726, 0.1441], ["Tl", "4a", 0, 0, 0.25], ["Tl", "8h", 0.3782, 0.8782, 0]], "relaxed_in": "r²SCAN", "starting_structure": "a calculated one from the Materials Project"}, "values": {"log_moment_slope_with_log_volume": -0.18, "hydrostatic_bulk_modulus_GPa": 22.4}, "ground_state": {"method": "r²SCAN", "program": "dft", "energy_above_hull_meV_per_atom": 17, "magnetic_order": "antiferromagnetic"}, "notes_on_the_results": {"notes": ["With 2% less and more volume (steps of 0.02 in ln V), and the shape and atoms relaxed, in the same magnetic order, the pressure changes by +0.47 and −0.43 GPa, which is a bulk modulus of 22.4 GPa. Each 1% of volume changes a by 0.24% and c by 0.51%.", "The integral of the spin density's size, which is 0.27 μB per atom, changes by +0.25% when squeezed and by −0.45% when stretched, so d ln m/d ln V is −0.18.", "The remaining notes are on the crystal's structure and ground state.", "DFT often gives a metal weak moments that the real one lacks, so this one's may not be real.", "In its magnetic order, a distortion strains the crystal by up to 0.5% and shifts atoms by up to 0.02 Å, which is averaged out in the structure that is given.", "Spin–orbit coupling takes the ground state's density of states at the Fermi level from 0.61 to 0.85 per eV per atom. So large a change may come from a sharp peak, and is then unreliable.", "Spin–orbit coupling takes the ground state's largest spin moment from 0.19 to 0.10 μB."]}, "run_times": {"this_property": ["r²SCAN relaxation in a fixed cell, 11 runs (32 atoms, 90 k-points, spin-polarised): from 5.2 min (2 steps) to 7.8 min (3 steps) on 16 vCPUs (AMD EPYC), summing to 74 min."]}}